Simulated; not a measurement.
{"formula": "LaPd8", "space_group": "I4/mmm", "property": "optical response and colour of a metal", "method": {"name": "r²SCAN", "program": "dft", "known_error": "In our tests on 21 metals, its reflectance near 633 nm missed the measured one by 4 percentage points in the median, but by 19 to 28 in copper, TiN and AuAl₂, and in an earlier test by 38 in VN."}, "notes": ["The spectrum is that of independent particles, without local fields or spin–orbit coupling. The free electrons' damping isn't calculated, but taken as 0.1 eV. The transitions between bands are smeared by 0.1 eV, and their lifetimes, which would smooth peaks and dips, are left out.", "A reflectance is a flat surface's at normal incidence, and the colour is that of its mirror reflection in daylight. They and ε are means over polarisations. The film is free-standing and has that mean ε, and the sunlight is AM1.5G. The sphere is far smaller than the wavelength, and a value for a range is a mean over photon energy.", "r²SCAN misplaces the f levels of La, so the transitions from or to them are unreliable.", "The lowest plasmon is taken as the first energy at which ε₁ rises through zero with an ε₂ under 2, or under 5 if that zero is sharp. The strongest peak of energy loss can lie far higher. Over 8 eV ε₁ often grazes zero, so the plasmon can be many eV wide, and another zero could have counted. Its energy hasn't been tested against measurement."], "structure": {"cell": {"a": 8.586, "c": 4.032}, "sites": [["La", "2a", 0, 0, 0], ["Pd", "8h", 0.3265, 0.3265, 0], ["Pd", "8i", 0.3393, 0, 0]], "relaxed_in": "r²SCAN", "starting_structure": "a calculated one from the Alexandria database"}, "values": {"unscreened_plasma_energy_of_free_electrons_eV": 4.13, "least_unscreened_plasma_energy_over_polarisations_eV": 4.03, "polarisation_of_plasmon_and_onset": "none, as they are those of the mean ε", "lowest_plasmon_eV": 9.16, "interband_onset_eV": null, "reflectance_percent": {"450 nm": 46, "550 nm": 56, "633 nm": 60, "650 nm": 60}, "permittivity_at_633_nm": {"ε1": -6.2, "ε2": 18}, "interband_ε2": {"0.5 eV": 54, "0.75 eV": 52, "1 eV": 42, "1.25 eV": 33, "1.5 eV": 25, "2 eV": 18, "3 eV": 11, "5 eV": 8.5}, "plasmonic_quality_−ε1/ε2_at_633_nm": 0.34, "colour_CIELAB": {"L*": 79, "a*": 0, "b*": 10, "C*": 10}, "sunlight_absorbed_by_an_opaque_piece_percent": 39, "daylight_through_a_10_nm_film_percent": 28, "width_of_hyperbolic_range_eV": 0.0, "absorption_of_a_small_sphere_in_water_um2_per_um3": {"400 to 700 nm": 19, "700 to 1350 nm": 4.8}, "mean_interband_ε2_from_800_to_2500_nm": 41}, "ground_state": {"method": "r²SCAN", "program": "dft", "energy_above_hull_meV_per_atom": 49, "magnetic_order": "none"}, "notes_on_the_results": {"notes": ["The free electrons' plasma energy is 4.13 eV (4.0 across c and 4.3 along c). The mean ε₁ first rises through zero at 2.97 eV, but with an ε₂ of 11 that is too damped to count as a plasmon. The lowest zero that is sharp, or has little loss, is the plasmon at 9.16 eV.", "The mean ε₂ of the transitions between bands is already over 1 at 0.3 eV, the lowest energy that is looked at, so no onset is given. A clear window, in which it stays under 1 just above the plasmon, is looked for only where the plasmon lies under 5 eV.", "At 633 nm, depending on the polarisation, it reflects 59% across c and 62% along c, a contrast of 3 points.", "The absorption of a small sphere of it in water has no strong, clear peak between 0.5 and 5 eV, but rises to 62 μm² per μm³ by 5 eV. The sphere's plasmon needs ε₁ near −3.5 and a small ε₂.", "From 4.05 eV to 4.38 eV, ε₁ is negative for one polarisation and positive for another, and that is the widest of several such stretches. But to count as hyperbolic it has to be larger in size than ε₂ in both, and no such range is 0.05 eV wide. Within that stretch it comes nearest at 4.20 eV, where ε is 0.64 + 9.7i across c and −2.3 + 9.6i along c."]}, "run_times": {"this_property": ["r²SCAN single point with independent-particle optics (9 atoms, 375 k-points, 177 bands, k·p interpolation between the k-points): 2.4 min on 4 vCPUs (AMD EPYC)."]}}